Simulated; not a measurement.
{"formula": "NaAlSi3O8", "space_group": "P-1", "property": "Seebeck coefficient against doping and temperature", "of": {"carriers": "electrons"}, "method": {"name": "Boltzmann equation at a constant relaxation time, on HSE06's bands with spin–orbit coupling, as our own script fitted them to its levels and r²SCAN's", "program": "The DFT code and BoltzTraP2 26.3.1", "known_error": "In our only tests with gaps over 1 eV in r²SCAN, on three oxides and TiCoSb, whose gaps reach 2.2 eV, it fell short of all 14 measured coefficients, typically by a third."}, "notes": ["BoltzTraP2 interpolated the bands from 154 k-points that symmetry leaves distinct, and misses further points near the edges by about 1 meV.", "Each mass is that of one parabolic band with as many electrons and the same conductivity or Seebeck coefficient.", "The values without an axis are for grains of all orientations side by side. In so low a symmetry the axes are the conductivity's principal ones, which are found anew at each doping and temperature.", "While one sign of carrier conducts, the coefficient depends on how the relaxation time changes with energy, and not on its length. The second set of values has scattering in proportion to the density of states, which in doped crystals missed measurements by more, nearly always falling short, and sometimes had the wrong sign.", "The highest power factor is sought among the dopings of 10¹⁷ to 10²¹ per cm³ that give the coefficient the carriers' own sign, and leave the Fermi level within 0.5 eV of the gap.", "Doping only moves the Fermi level in the static crystal's bands, which is crude at 10²¹ per cm³. Phonon drag and polarons are left out, and whether the crystal can be so doped or so heated isn't calculated.", "The remaining notes are on the crystal's structure and ground state.", "The gap in r²SCAN is typically 20 to 30% too narrow, by our tests."], "caution": "Some of these results are doubtful; see the notes after them.", "values": {"net_doping_per_cm3": [1e+18, 1e+19, 1e+20, 1e+21], "seebeck_coefficient_microvolt_per_K": {"300 K": [-401, -211, -68, null], "600 K": [-492, -296, -122, null], "900 K": [-544, -348, -163, null]}, "seebeck_coefficient_with_scattering_by_density_of_states_microvolt_per_K": {"300 K": [-352, -168, -46, null], "600 K": [-444, -251, -88, null], "900 K": [-497, -301, -123, null]}, "seebeck_coefficient_by_axis_microvolt_per_K": {"best conducting": {"300 K": [-401, -211, -68, null], "600 K": [-492, -296, -122, null], "900 K": [-544, -348, -163, null]}, "second": {"300 K": [-401, -211, -68, null], "600 K": [-492, -296, -122, null], "900 K": [-545, -348, -164, null]}, "third": {"300 K": [-402, -211, -67, null], "600 K": [-492, -296, -121, null], "900 K": [-544, -347, -163, null]}}, "conductivity_over_relaxation_time_1e18_per_ohm_m_s": {"300 K": [0.057, 0.57, 5.5, null], "600 K": [0.056, 0.56, 5.5, null], "900 K": [0.055, 0.55, 5.4, null]}, "conductivity_over_relaxation_time_by_axis_1e18_per_ohm_m_s": {"best conducting": {"300 K": [0.057, 0.57, 5.6, null], "600 K": [0.056, 0.56, 5.5, null], "900 K": [0.055, 0.55, 5.4, null]}, "second": {"300 K": [0.057, 0.57, 5.6, null], "600 K": [0.056, 0.56, 5.5, null], "900 K": [0.055, 0.55, 5.4, null]}, "third": {"300 K": [0.056, 0.56, 5.5, null], "600 K": [0.055, 0.55, 5.4, null], "900 K": [0.054, 0.54, 5.3, null]}}, "fermi_level_above_the_conduction_band_bottom_eV": {"300 K": [-0.06, 0.01, 0.15, null], "600 K": [-0.17, -0.04, 0.14, null], "900 K": [-0.3, -0.11, 0.12, null]}, "conductivity_mass_in_electron_masses": {"300 K": [0.5, 0.5, 0.51, null], "600 K": [0.5, 0.51, 0.51, null], "900 K": [0.51, 0.51, 0.52, null]}, "seebeck_mass_in_electron_masses": {"300 K": [0.49, 0.49, 0.5, null], "600 K": [0.49, 0.49, 0.5, null], "900 K": [0.49, 0.5, 0.5, null]}, "highest_power_factor_over_relaxation_time_1e10_W_per_m_K2_s": {"300 K": 2.9, "600 K": 8.2, "900 K": 15}, "doping_at_that_power_factor_per_cm3": {"300 K": 3e+19, "600 K": 8e+19, "900 K": 1e+20}, "seebeck_coefficient_at_that_power_factor_microvolt_per_K": {"300 K": -129, "600 K": -137, "900 K": -137}, "gap_of_these_bands_eV": 6.87}, "structure": {"cell": {"a": 7.174, "b": 7.429, "c": 7.714, "alpha": 115.16, "beta": 107.47, "gamma": 100.48}, "sites": [["Na", "2i", 0.1448, 0.2747, 0.2521], ["Al", "2i", 0.2077, 0.842, 0.1764], ["Si", "2i", 0.237, 0.1823, 0.8252], ["Si", "2i", 0.3123, 0.5807, 0.7996], ["Si", "2i", 0.3595, 0.7965, 0.5599], ["O", "2i", 0.0338, 0.1225, 0.8656], ["O", "2i", 0.1898, 0.7063, 0.9198], ["O", "2i", 0.2245, 0.3288, 0.7176], ["O", "2i", 0.2599, 0.9683, 0.6704], ["O", "2i", 0.2679, 0.7081, 0.3108], ["O", "2i", 0.278, 0.5902, 0.5848], ["O", "2i", 0.3892, 0.1025, 0.3198], ["O", "2i", 0.4376, 0.317, 0.0538]], "relaxed_in": "r²SCAN", "starting_structure": "a measured one from the Crystallography Open Database"}, "ground_state": {"method": "r²SCAN", "program": "dft", "energy_above_hull_meV_per_atom": 0, "magnetic_order": "none"}, "notes_on_the_results": {"notes": ["The bands are r²SCAN's, corrected by a fit to HSE06's own levels at 40 k-points. Near the edges the fit misses a point that is left out of it by about 1 meV, on average.", "The bands have a gap of 6.87 eV, against a gap of 5.73 eV in r²SCAN with spin–orbit coupling.", "Within 0.3 eV of their bottom, the conduction bands have minima at Γ (one valley).", "A null Seebeck coefficient at one doping is where the Fermi level would lie over 0.5 eV beyond the gap, which wasn't calculated."]}, "run_times": {"this_property": ["r²SCAN+SOC single point with band energies, 5 runs (26 atoms, 36 k-points): from 18 s (bands at 7 k-points) to 56 s (bands at 76 k-points) on 16 vCPUs (AMD EPYC), summing to 3.0 min.", "Gaussian-process model of a hybrid's correction to the bands, 3 runs: 1 to 2 s each on 4 vCPUs (Intel Xeon), summing to 5 s.", "HSE06+SOC single point with band energies, 3 runs (26 atoms, 18 k-points, light settings): from 68 s (bands at 9 k-points) to 84 s (bands at 12 k-points) on 32 vCPUs (AMD EPYC), summing to 3.7 min.", "BoltzTraP2, band interpolation and Boltzmann transport (26 atoms, 12 bands, 154 irreducible k-points): 6 s on 4 vCPUs (Intel Xeon).", "BoltzTraP2, band interpolation and search for valleys (26 atoms, 12 bands, 154 irreducible k-points): 3 s on 4 vCPUs (Intel Xeon).", "Together these used 2.8 vCPU-hours."]}}